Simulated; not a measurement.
{"formula": "Ga2Cr4O9", "space_group": "P-3c1", "property": "dielectric response", "method": {"name": "r²SCAN+U (U = 1 eV on Cr) finite displacements for the vibrations and the Born charges, by forces and Berry phases, and HSE06 perturbation theory for the electronic permittivity, at 0 K, in its magnetic order", "program": "dft", "known_error": "In our tests of this method on magnetic insulators in which HSE06 gave a value, most of them with a U, the electronic permittivity was typically 5% from the measured one (12 crystals, whose mean errors reached 10%), and the static one typically 7% (15, many measured at room temperature, whose mean errors reached 21%)."}, "notes": ["Perturbation theory here doesn't take r²SCAN with spin, so the electronic permittivity is HSE06's, on the same structure.", "The indices and the reflectance, at normal incidence, hold well below the gap and above the vibrations, and the polarisability is by Clausius and Mossotti's relation. A single permittivity is a mean over directions, and the single index and the reflectance follow from the mean electronic permittivity. The principal indices are listed lowest first, and the birefringence is their spread.", "Tensors have x along a and y in the plane of a and b, and a Born tensor is that of the atom at its site's listed position, with a row for each direction of the field. An element's sites are numbered in the structure's order.", "The listed frequencies are harmonic, at Γ and transverse, with each degenerate set given once. Stability away from Γ wasn't calculated.", "The remaining notes are on the crystal's structure and ground state.", "In our tests on oxides, the gap in r²SCAN with a U missed measured ones by 0.5 eV on average, and was about as often too wide as too narrow.", "r²SCAN+U can choose the wrong magnetic order, or give one to a crystal that really has none."], "structure": {"cell": {"a": 4.985, "c": 13.543}, "sites": [["Ga", "4c", 0, 0, 0.1478], ["Cr", "4d", "1/3", "2/3", 0.0139], ["Cr", "4d", "1/3", "2/3", 0.3167], ["O", "6f", 0.3031, 0, 0.25], ["O", "12g", 0.0284, 0.3601, 0.9165]], "relaxed_in": "r²SCAN+U (U = 1 eV on Cr)", "starting_structure": "a calculated one from the Alexandria database"}, "values": {"static_permittivity": 11.3, "electronic_permittivity": 4.74, "ionic_permittivity": 6.52, "refractive_index": 2.18, "principal_refractive_indices": [2.174, 2.174, 2.181], "birefringence": 0.007, "reflectance_below_the_gap": 0.137, "electronic_polarisability_Å3_per_formula_unit": 19.3, "static_permittivity_tensor": [[10.6, 0, 0], [0, 10.6, 0], [0, 0, 12.7]], "electronic_permittivity_tensor": [[4.73, 0, 0], [0, 4.73, 0], [0, 0, 4.76]], "born_charges_e": [{"site": "Ga", "mean": 3.51, "tensor": [[3.55, 0.21, 0], [-0.21, 3.55, 0], [0, 0, 3.43]]}, {"site": "Cr1", "mean": 3.09, "tensor": [[3.15, -0.22, 0], [0.22, 3.15, 0], [0, 0, 2.96]]}, {"site": "Cr2", "mean": 3.16, "tensor": [[3.0, -0.13, 0], [0.13, 3.0, 0], [0, 0, 3.48]]}, {"site": "O1", "mean": -2.22, "tensor": [[-2.2, 0, 0], [0, -2.23, 0.74], [0, 0.94, -2.22]]}, {"site": "O2", "mean": -2.14, "tensor": [[-2.09, -0.39, 0.56], [-0.38, -2.17, -0.22], [0.67, -0.27, -2.17]]}], "infrared_active_frequencies_cm-1": [107, 186, 230, 260, 301, 336, 354, 366, 378, 435, 436, 440, 475, 514, 524, 526, 580, 606, 621, 626, 695], "permittivity_that_each_adds": [0.01, 0.46, 0.0, 0.07, 0.79, 0.04, 0.03, 0.07, 0.86, 0.17, 0.07, 0.12, 0.11, 1.15, 0.25, 2.1, 0.18, 0.01, 0.01, 0.0, 0.0], "other_optical_frequencies_cm-1": [122, 168, 188, 192, 222, 234, 235, 275, 281, 281, 306, 332, 337, 362, 371, 394, 397, 398, 409, 448, 455, 458, 471, 519, 521, 565, 575, 584, 590, 604, 609, 626, 628, 683, 694, 698, 713], "highest_polar_longitudinal_frequency_cm-1": 738}, "ground_state": {"method": "r²SCAN+U", "program": "dft", "energy_above_hull_meV_per_atom": 17, "magnetic_order": "antiferromagnetic"}, "notes_on_the_results": {"notes": ["Of the 6.52 that the ions add to the mean permittivity, 2.10 comes from the vibration at 526 cm⁻¹ (kinetic energy 77% O and 23% Cr), 1.15 from that at 514 cm⁻¹ (88% O and 11% Cr) and 0.86 from that at 378 cm⁻¹ (83% O and 15% Cr). The lowest vibration that adds 0.1 or more is at 186 cm⁻¹ (64% Ga and 28% Cr), and adds 0.46. The polar vibrations' mean frequency, weighted by what each adds and taken over inverse squares, is 376 cm⁻¹.", "The lowest optical vibration's kinetic energy is 41% Cr, 35% Ga and 24% O, and the highest one's 80% O and 18% Cr.", "The structure's symmetry forbids piezoelectricity.", "For comparison, the crystal was relaxed again and calculated wholly in PBEsol, with a U of 2.8 eV on Cr. Its volume there is 0.2% smaller. Its gap on the k-mesh is then 2.37 eV. That gives a mean electronic permittivity of 5.79 and a static one of 12.1, with the lowest vibration at 104 cm⁻¹. That relaxation, and any run in PBEsol with phonons or Berry phases, count in this record's times, but not in its values."]}, "run_times": {"this_property": ["r²SCAN+U finite-difference Γ-point phonons with their ground state (30 atoms, 72 k-points, spin-polarised): 20 min on 16 vCPUs (Intel Xeon).", "r²SCAN+U single point with Berry-phase polarisation, 16 runs (30 atoms, 108 k-points, spin-polarised): 31 s to 2.2 min each on 16 vCPUs, summing to 23 min.", "HSE06 single point (30 atoms, 36 k-points, spin-polarised): 47 s on 16 vCPUs (AMD EPYC).", "HSE06 DFPT permittivity and Born charges with their ground state (30 atoms, 36 k-points, further k-points of its own for the field's response, spin-polarised): 13 min on 32 vCPUs (Intel Xeon).", "PBEsol+U single point (30 atoms, 50 k-points, spin-polarised): 29 s on 4 vCPUs (Intel Xeon).", "PBEsol+U single point (30 atoms, 144 k-points, spin-polarised): 15 s on 16 vCPUs (AMD EPYC).", "PBEsol+U relaxation (30 atoms, 50 k-points, spin-polarised, 5 steps): 11 s on 16 vCPUs (AMD EPYC).", "PBEsol+U single point with band energies, 2 runs (30 atoms, 144 k-points, spin-polarised): 26 s (bands at 51 k-points) and 43 s (bands at 10 k-points) on 16 vCPUs.", "PBEsol+U DFPT Γ-point phonons, permittivity and Born charges with their ground state (30 atoms, 72 k-points, further k-points of its own for the field's response, spin-polarised): 12 min on 16 vCPUs (Intel Xeon).", "Together these used 22 vCPU-hours."]}}